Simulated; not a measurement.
{"series": "Sc(Me-amd)Cp2* → Sc(CH3NC(CH3)NCH2)Cp2* + H* (Me-amd is N,N'-dimethylacetamidinate, C4H9N2) (Cp is cyclopentadienyl, C5H5), on the clean faces of conductors", "what_changes": "the face", "about": "These values are gathered from the members' own records, and the series may have further members that aren't given here. A pair of members is compared in the methods that have both. The methods disagree on it if two put it in opposite orders, each by more than any stated margin, and it's otherwise too close to tell if one is within that margin. Signs are counted likewise. A percentage is null where the mean size is within the margin. Agreement between methods doesn't show that they're right.", "quantities": [{"quantity": "the reaction's energy, in eV", "methods_and_checks": ["Plane-wave PAW DFT. rev-vdW-DF2 made the structures and vibrations, from starts that learned potentials proposed, and r²SCAN+rVV10, optB88-vdW and RPBE are single points on those structures. optB88-vdW is close kin to rev-vdW-DF2, so their agreement shows little, and RPBE has no dispersion, so it binds large fragments too weakly. A star marks what is adsorbed. Each fragment is alone in its cell on a clean face, where a film that grows is crowded and rough. Energies are electronic, with no zero-point energy unless they say so. Against 9 binding energies of H, O and small molecules on Ru, Rh and Ir, derived from measurements, the mean absolute error was 0.33 eV (29% of the mean size) in rev-vdW-DF2, 0.49 (43%) in r²SCAN+rVV10, 0.33 (29%) in optB88-vdW and 0.29 (25%) in RPBE. In rev-vdW-DF2, all of them were too strong. RPBE's error is mostly that of NH₃ and two alkanes, which it binds too weakly or not at all. In rev-vdW-DF2, 7 differences between them of over 0.2 eV (0.61 on average) were 25% off, and 100% had the right sign. So rev-vdW-DF2 missed our pass mark (0.2 eV and 25%, with differences under 50% off and 85% right in sign). Trends between faces are barely tested. No measured case had a halogen, a precursor or a large ligand, or was on Mo or a compound. In all 26 whole reactions that were checked against tabulated enthalpies (of metal halides, carbonyls and RuO₄), all four methods put the way from the gaseous precursor to the film too far uphill, by a mean 1.6 to 1.9 eV a molecule (47% to 57% of the mean size). Their spread doesn't show this error, and how it's shared among the steps is unknown."], "members": [{"member": "Al₃Sc(111)", "note": "Sc(Me-amd)Cp2* is taken as it lands from the gas, with no full bond from its Sc to the slab. A form with one may be much lower, and may be the one in which it lands on another face.", "rev-vdW-DF2": -0.11, "r²SCAN+rVV10": -0.19, "optB88-vdW": -0.18, "RPBE": 0.17}, {"member": "ScSi(010)", "note": "Sc(Me-amd)Cp2* has a ring that lies on the slab, and holds its Sc by only one carbon, so it's well on the way to splitting. Sc(CH3NC(CH3)NCH2)Cp2* has a ring that lies on the slab, and holds its Sc by only one carbon, so it's well on the way to splitting.", "rev-vdW-DF2": 0.1, "r²SCAN+rVV10": 0.09, "optB88-vdW": 0.07, "RPBE": -0.18}], "agreement": {"margin": 0.05, "all methods but RPBE": {"on_each_member's_sign": {"agree": 2, "disagree": 0}, "on_each_pair's_order": {"agree": 1, "disagree": 0}}, "all methods": {"on_each_member's_sign": {"agree": 0, "disagree": 2}, "on_each_pair's_order": {"agree": 0, "disagree": 1}}, "r²SCAN+rVV10 against rev-vdW-DF2": {"on_each_member's_sign": {"agree": 2, "disagree": 0}, "on_each_pair's_order": {"agree": 1, "disagree": 0}, "mean_difference": -0.045, "mean_absolute_difference_as_percent_of_the_mean_size": 42.9, "mean_absolute_difference_in_changes_between_members_as_percent_of_their_mean_size": 33.3}, "optB88-vdW against rev-vdW-DF2": {"on_each_member's_sign": {"agree": 2, "disagree": 0}, "on_each_pair's_order": {"agree": 1, "disagree": 0}, "mean_difference": -0.05, "mean_absolute_difference_as_percent_of_the_mean_size": 47.6, "mean_absolute_difference_in_changes_between_members_as_percent_of_their_mean_size": 19.0}, "RPBE against rev-vdW-DF2": {"on_each_member's_sign": {"agree": 0, "disagree": 2}, "on_each_pair's_order": {"agree": 0, "disagree": 1}, "mean_difference": 0.0, "mean_absolute_difference_as_percent_of_the_mean_size": 266.7, "mean_absolute_difference_in_changes_between_members_as_percent_of_their_mean_size": 266.7}}}, {"quantity": "the barrier, as the rise from the reactants to the highest of them, the top and the products, in eV", "methods_and_checks": ["Plane-wave PAW DFT. rev-vdW-DF2 made the structures and vibrations, from starts that learned potentials proposed, and r²SCAN+rVV10, optB88-vdW and RPBE are single points on those structures. optB88-vdW is close kin to rev-vdW-DF2, so their agreement shows little, and RPBE has no dispersion, so it binds large fragments too weakly. A star marks what is adsorbed. Each fragment is alone in its cell on a clean face, where a film that grows is crowded and rough. Energies are electronic, with no zero-point energy unless they say so. Against 15 barriers of small molecules on Ru, Rh, Ir and NiAl, derived from measurements (three are those of functionals that match molecular beams, one of them RPBE), the mean absolute error was 0.41 eV (46% of the mean size) in rev-vdW-DF2, 0.50 (55%) in r²SCAN+rVV10, 0.35 (39%) in optB88-vdW and 0.16 (18%) in RPBE. On average rev-vdW-DF2 put the 7 from the gas 0.56 eV (77%) too low, the 5 splittings on the surface 0.29 eV (31%) too low and the 3 recombinations 0.28 eV (22%) too high. In rev-vdW-DF2, 29 differences between them of over 0.2 eV (0.87 on average) were 58% off, and 86% had the right sign. So rev-vdW-DF2 missed our pass mark (0.2 eV and 25%, with differences under 50% off and 85% right in sign). RPBE met it. Trends between faces are barely tested. No measured case had a halogen, a precursor or a large ligand, or was on Mo or a silicide. In all 26 whole reactions that were checked against tabulated enthalpies (of metal halides, carbonyls and RuO₄), all four methods put the way from the gaseous precursor to the film too far uphill, by a mean 1.6 to 1.9 eV a molecule (47% to 57% of the mean size). Their spread doesn't show this error, and how it's shared among the steps is unknown."], "members": [{"member": "Al₃Sc(111)", "note": "Sc(Me-amd)Cp2* is taken as it lands from the gas, with no full bond from its Sc to the slab. A form with one may be much lower, and may be the one in which it lands on another face.", "rev-vdW-DF2": 1.26, "r²SCAN+rVV10": 1.34, "optB88-vdW": 1.22, "RPBE": 1.27}, {"member": "ScSi(010)", "note": "Further bonds part past its top. Sc(Me-amd)Cp2* has a ring that lies on the slab, and holds its Sc by only one carbon, so it's well on the way to splitting. Sc(CH3NC(CH3)NCH2)Cp2* has a ring that lies on the slab, and holds its Sc by only one carbon, so it's well on the way to splitting.", "rev-vdW-DF2": 1.04, "r²SCAN+rVV10": 1.14, "optB88-vdW": 1.07, "RPBE": 1.1}], "agreement": {"margin": 0.05, "all methods but RPBE": {"on_each_member's_sign": {"agree": 2, "disagree": 0}, "on_each_pair's_order": {"agree": 1, "disagree": 0}}, "all methods": {"on_each_member's_sign": {"agree": 2, "disagree": 0}, "on_each_pair's_order": {"agree": 1, "disagree": 0}}, "r²SCAN+rVV10 against rev-vdW-DF2": {"on_each_member's_sign": {"agree": 2, "disagree": 0}, "on_each_pair's_order": {"agree": 1, "disagree": 0}, "mean_difference": 0.09, "mean_absolute_difference_as_percent_of_the_mean_size": 7.8, "mean_absolute_difference_in_changes_between_members_as_percent_of_their_mean_size": 9.1}, "optB88-vdW against rev-vdW-DF2": {"on_each_member's_sign": {"agree": 2, "disagree": 0}, "on_each_pair's_order": {"agree": 1, "disagree": 0}, "mean_difference": -0.005, "mean_absolute_difference_as_percent_of_the_mean_size": 3.0, "mean_absolute_difference_in_changes_between_members_as_percent_of_their_mean_size": 31.8}, "RPBE against rev-vdW-DF2": {"on_each_member's_sign": {"agree": 2, "disagree": 0}, "on_each_pair's_order": {"agree": 1, "disagree": 0}, "mean_difference": 0.035, "mean_absolute_difference_as_percent_of_the_mean_size": 3.0, "mean_absolute_difference_in_changes_between_members_as_percent_of_their_mean_size": 22.7}}}]}